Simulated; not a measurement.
{"series": "CH2N(CH2)NH2* → CH2NCH2* + NH2*, on the clean faces of conductors", "what_changes": "the face", "about": "These values are gathered from the members' own records, and the series may have further members that aren't given here. A pair of members is compared in the methods that have both. The methods disagree on it if two put it in opposite orders, each by more than any stated margin, and it's otherwise too close to tell if one is within that margin. Signs are counted likewise. A percentage is null where the mean size is within the margin. Agreement between methods doesn't show that they're right.", "quantities": [{"quantity": "the reaction's energy, in eV", "methods_and_checks": ["Plane-wave PAW DFT. rev-vdW-DF2 made the structures and vibrations, from starts that learned potentials proposed, and r²SCAN+rVV10, optB88-vdW and RPBE are single points on those structures. optB88-vdW is close kin to rev-vdW-DF2, so their agreement shows little, and RPBE has no dispersion, so it binds large fragments too weakly. A star marks what is adsorbed. Each fragment is alone in its cell on a clean face, where a film that grows is crowded and rough. Energies are electronic, with no zero-point energy unless they say so. Against 9 binding energies of H, O and small molecules on Ru, Rh and Ir, derived from measurements, the mean absolute error was 0.33 eV (29% of the mean size) in rev-vdW-DF2, 0.49 (43%) in r²SCAN+rVV10, 0.33 (29%) in optB88-vdW and 0.29 (25%) in RPBE. In rev-vdW-DF2, all of them were too strong. RPBE's error is mostly that of NH₃ and two alkanes, which it binds too weakly or not at all. In rev-vdW-DF2, 7 differences between them of over 0.2 eV (0.61 on average) were 25% off, and 100% had the right sign. So rev-vdW-DF2 missed our pass mark (0.2 eV and 25%, with differences under 50% off and 85% right in sign). Trends between faces are barely tested. No measured case had a halogen, a precursor or a large ligand, or was on Mo or a compound."], "members": [{"member": "Cu(111)", "rev-vdW-DF2": -0.77, "r²SCAN+rVV10": -1.02, "optB88-vdW": -0.8, "RPBE": -0.72}, {"member": "Ir(111)", "rev-vdW-DF2": -0.6, "r²SCAN+rVV10": -0.68, "optB88-vdW": -0.57, "RPBE": -0.51}], "agreement": {"margin": 0.05, "all methods but RPBE": {"on_each_member's_sign": {"agree": 2, "disagree": 0}, "on_each_pair's_order": {"agree": 1, "disagree": 0}}, "all methods": {"on_each_member's_sign": {"agree": 2, "disagree": 0}, "on_each_pair's_order": {"agree": 1, "disagree": 0}}, "r²SCAN+rVV10 against rev-vdW-DF2": {"on_each_member's_sign": {"agree": 2, "disagree": 0}, "on_each_pair's_order": {"agree": 1, "disagree": 0}, "mean_difference": -0.165, "mean_absolute_difference_as_percent_of_the_mean_size": 24.1, "mean_absolute_difference_in_changes_between_members_as_percent_of_their_mean_size": 100.0}, "optB88-vdW against rev-vdW-DF2": {"on_each_member's_sign": {"agree": 2, "disagree": 0}, "on_each_pair's_order": {"agree": 1, "disagree": 0}, "mean_difference": 0.0, "mean_absolute_difference_as_percent_of_the_mean_size": 4.4, "mean_absolute_difference_in_changes_between_members_as_percent_of_their_mean_size": 35.3}, "RPBE against rev-vdW-DF2": {"on_each_member's_sign": {"agree": 2, "disagree": 0}, "on_each_pair's_order": {"agree": 1, "disagree": 0}, "mean_difference": 0.07, "mean_absolute_difference_as_percent_of_the_mean_size": 10.2, "mean_absolute_difference_in_changes_between_members_as_percent_of_their_mean_size": 23.5}}}, {"quantity": "the barrier, as the rise from the reactants to the highest of them, the top and the products, in eV", "methods_and_checks": ["Plane-wave PAW DFT. rev-vdW-DF2 made the structures and vibrations, from starts that learned potentials proposed, and r²SCAN+rVV10, optB88-vdW and RPBE are single points on those structures. optB88-vdW is close kin to rev-vdW-DF2, so their agreement shows little, and RPBE has no dispersion, so it binds large fragments too weakly. A star marks what is adsorbed. Each fragment is alone in its cell on a clean face, where a film that grows is crowded and rough. Energies are electronic, with no zero-point energy unless they say so. Against 15 barriers of small molecules on Ru, Rh, Ir and NiAl, derived from measurements (three are those of functionals that match molecular beams, one of them RPBE), the mean absolute error was 0.41 eV (46% of the mean size) in rev-vdW-DF2, 0.50 (55%) in r²SCAN+rVV10, 0.35 (39%) in optB88-vdW and 0.16 (18%) in RPBE. On average rev-vdW-DF2 put the 7 from the gas 0.56 eV (77%) too low, the 5 splittings on the surface 0.29 eV (31%) too low and the 3 recombinations 0.28 eV (22%) too high. In rev-vdW-DF2, 29 differences between them of over 0.2 eV (0.87 on average) were 58% off, and 86% had the right sign. So rev-vdW-DF2 missed our pass mark (0.2 eV and 25%, with differences under 50% off and 85% right in sign). RPBE met it. Trends between faces are barely tested. No measured case had a halogen, a precursor or a large ligand, or was on Mo or a silicide."], "members": [{"member": "Cu(111)", "rev-vdW-DF2": 0.83, "r²SCAN+rVV10": 0.9, "optB88-vdW": 0.77, "RPBE": 0.78}, {"member": "Ir(111)", "rev-vdW-DF2": 1.18, "r²SCAN+rVV10": 1.32, "optB88-vdW": 1.11, "RPBE": 1.13}], "agreement": {"margin": 0.05, "all methods but RPBE": {"on_each_member's_sign": {"agree": 2, "disagree": 0}, "on_each_pair's_order": {"agree": 1, "disagree": 0}}, "all methods": {"on_each_member's_sign": {"agree": 2, "disagree": 0}, "on_each_pair's_order": {"agree": 1, "disagree": 0}}, "r²SCAN+rVV10 against rev-vdW-DF2": {"on_each_member's_sign": {"agree": 2, "disagree": 0}, "on_each_pair's_order": {"agree": 1, "disagree": 0}, "mean_difference": 0.105, "mean_absolute_difference_as_percent_of_the_mean_size": 10.4, "mean_absolute_difference_in_changes_between_members_as_percent_of_their_mean_size": 20.0}, "optB88-vdW against rev-vdW-DF2": {"on_each_member's_sign": {"agree": 2, "disagree": 0}, "on_each_pair's_order": {"agree": 1, "disagree": 0}, "mean_difference": -0.065, "mean_absolute_difference_as_percent_of_the_mean_size": 6.5, "mean_absolute_difference_in_changes_between_members_as_percent_of_their_mean_size": 2.9}, "RPBE against rev-vdW-DF2": {"on_each_member's_sign": {"agree": 2, "disagree": 0}, "on_each_pair's_order": {"agree": 1, "disagree": 0}, "mean_difference": -0.05, "mean_absolute_difference_as_percent_of_the_mean_size": 5.0, "mean_absolute_difference_in_changes_between_members_as_percent_of_their_mean_size": 0.0}}}]}